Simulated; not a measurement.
{"formula": "SnSb2Se5", "space_group": "P1", "property": "dielectric response", "method": {"name": "r²SCAN perturbation theory for the field, and r²SCAN+rVV10 finite displacements for the vibrations, at 0 K", "program": "dft", "known_error": "In our tests against measurements, in r²SCAN, electronic permittivities of main-group and closed-shell compounds were typically 4% too high (65 crystals), and static ones under 20 were 4% off (85, mostly measured at room temperature)."}, "notes": ["The indices and the reflectance, at normal incidence, hold well below the gap and above the vibrations, and the polarisability is by Clausius and Mossotti's relation. A single permittivity is a mean over directions, and the single index and the reflectance follow from the mean electronic permittivity. The principal indices are listed lowest first, and the birefringence is their spread.", "Tensors have x along a and y in the plane of a and b, and a Born tensor is that of the atom at its site's listed position, with a row for each direction of the field. An element's sites are numbered in the structure's order.", "The listed frequencies are harmonic, at Γ and transverse, with each degenerate set given once. Stability away from Γ wasn't calculated.", "The static permittivity is for a cell that keeps its shape, so it leaves out any part from a piezoelectric strain.", "The values leave out spin–orbit coupling.", "The remaining notes are on the crystal's structure and ground state.", "The gap in r²SCAN+rVV10 is typically 20 to 30% too narrow, by our tests."], "structure": {"cell": {"a": 6.834, "b": 6.534, "c": 7.131, "alpha": 118.77, "beta": 90.09, "gamma": 105.48}, "sites": [["Sn", "1a", 0, 0, 0], ["Sb", "1a", 0.1141, 0.8046, 0.3831], ["Sb", "1a", 0.4956, 0.9847, 0.8125], ["Se", "1a", 0.3415, 0.2327, 0.6982], ["Se", "1a", 0.3703, 0.1663, 0.1869], ["Se", "1a", 0.8129, 0.9282, 0.2848], ["Se", "1a", 0.8602, 0.2983, 0.9513], ["Se", "1a", 0.9429, 0.621, 0.6249]], "relaxed_in": "r²SCAN+rVV10", "starting_structure": "a calculated one from the Alexandria database"}, "values": {"static_permittivity": 10.8, "electronic_permittivity": 6.94, "ionic_permittivity": 3.84, "refractive_index": 2.63, "principal_refractive_indices": [2.347, 2.626, 2.899], "birefringence": 0.552, "reflectance_below_the_gap": 0.202, "electronic_polarisability_Å3_per_formula_unit": 42.2, "static_permittivity_tensor": [[10.8, 0.64, 1.4], [0.64, 8.72, -2.92], [1.4, -2.92, 12.8]], "electronic_permittivity_tensor": [[6.81, 0.25, 0.63], [0.25, 6.27, -1.05], [0.63, -1.05, 7.73]], "born_charges_e": [{"site": "Sn", "mean": 2.82, "tensor": [[2.94, -1.13, 0.19], [0.03, 2.11, -1.19], [-0.7, -0.42, 3.41]]}, {"site": "Sb1", "mean": 2.89, "tensor": [[1.62, 1.02, 1.15], [0.05, 3.01, -0.18], [0.87, -1.05, 4.03]]}, {"site": "Sb2", "mean": 2.11, "tensor": [[3.64, 0.47, 0.05], [0.57, 1.01, -0.77], [0.84, -0.7, 1.68]]}, {"site": "Se1", "mean": -1.59, "tensor": [[-1.27, -0.06, -0.91], [0.16, -1.32, -0.03], [-1.08, 0.41, -2.18]]}, {"site": "Se2", "mean": -1.47, "tensor": [[-1.98, -0.16, 0.37], [-0.64, -0.82, 0.62], [0.62, 0.55, -1.59]]}, {"site": "Se3", "mean": -1.62, "tensor": [[-1.37, 0.31, -0.12], [0.49, -1.72, 0.74], [-0.35, 0.85, -1.76]]}, {"site": "Se4", "mean": -1.55, "tensor": [[-2.29, -0.3, -0.98], [-0.25, -1.28, -0.14], [-0.63, -0.34, -1.08]]}, {"site": "Se5", "mean": -1.6, "tensor": [[-1.3, -0.16, 0.27], [-0.4, -0.99, 0.95], [0.44, 0.69, -2.52]]}], "infrared_active_frequencies_cm-1": [36, 44, 55, 60, 63, 69, 77, 82, 92, 107, 113, 175, 181, 186, 194, 199, 218, 230, 235, 242, 247], "permittivity_that_each_adds": [0.22, 0.04, 0.64, 0.28, 0.07, 0.15, 0.14, 0.13, 0.12, 0.08, 0.04, 0.81, 0.24, 0.1, 0.37, 0.16, 0.01, 0.05, 0.09, 0.05, 0.06], "other_optical_frequencies_cm-1": [], "highest_polar_longitudinal_frequency_cm-1": 252}, "ground_state": {"method": "r²SCAN+rVV10", "program": "dft", "energy_above_hull_meV_per_atom": 107, "magnetic_order": "none"}, "notes_on_the_results": {"notes": ["Light that passes straight through the layers has indices of 2.581 and 2.894, which differ by 0.313.", "For a field straight across the layers the static permittivity is 7.21. Of the 3.84 that the ions add to the mean permittivity, 0.81 comes from the vibration at 175 cm⁻¹ (kinetic energy 66% Se and 31% Sb), 0.64 from that at 55 cm⁻¹ (69% Se, 18% Sb and 13% Sn) and 0.37 from that at 194 cm⁻¹ (64% Se, 26% Sb and 10% Sn). The lowest vibration that adds 0.1 or more is at 36 cm⁻¹ (59% Se and 37% Sb), and adds 0.22. The polar vibrations' mean frequency, weighted by what each adds and taken over inverse squares, is 77 cm⁻¹.", "The lowest optical vibration's kinetic energy is 59% Se and 37% Sb, and the highest one's 54% Se and 39% Sn."]}, "run_times": {"this_property": ["r²SCAN+rVV10 finite-difference Γ-point phonons with their ground state (8 atoms, 4×4×4 k-mesh): 3.9 min on 16 vCPUs (Intel Xeon).", "r²SCAN DFPT permittivity and Born charges with their ground state (8 atoms, 4×4×4 k-mesh, 6×6×6 k-mesh for the density and further k-points of its own for the field's response): 3.7 min on 16 vCPUs (Intel Xeon).", "Together these used 2.0 vCPU-hours."]}}